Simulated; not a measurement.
{"formula": "TlGaTe2", "space_group": "I4/mcm", "property": "relaxed structure and ground state", "method": {"name": "HSEsol", "program": "dft", "in_general": "The crystal is relaxed with density functional theory in a plane-wave PAW code, using HSEsol, a hybrid of PBEsol with a quarter of exact exchange at short range, with spin. DFT starts from a learned potential's guess (PET-MAD or PET-OMat) where that lies near the starting structure, and from the starting structure too where the guess goes far. A few collinear magnetic orders are tried wherever a moment survives, and the relaxation keeps the starting symmetry unless such an order lowers it. All this is at 0 K, for perfectly ordered crystals, without zero-point energy, spin–orbit coupling, a Hubbard U or long-range dispersion forces. Here r²SCAN relaxes each crystal first and searches its magnetic orders. HSEsol then relaxes it again on a coarser k-mesh, and its energy is corrected to the usual mesh by the change that r²SCAN shows between the two. In HSE06, where we tested it, that leaves an error of about 2 meV per atom in an insulator, and up to 20 in a metal. Where both functionals give a crystal no moments and a gap of over 0.15 eV, and r²SCAN shows that the coarser mesh displaces its structure, that is corrected in the same way.", "caveats": ["Spin–orbit coupling, which is left out, may narrow or close this gap. In our tests on 202 insulators with thallium, pooled over methods from PBE and r²SCAN to hybrids and G₀W₀, it took 0.15 eV off the gap in the median, and up to 1.0.", "HSEsol keeps HSE06's screening length, which HSE06's authors chose partly by its agreement with 13 solids' measured band gaps, and this crystal may have been among them."]}, "values": {"volume_Å3_per_atom": 29.85, "density_g_per_cm3": 7.36, "formation_energy_eV_per_atom": -0.431, "band_gap_eV": 0.76, "least_direct_gap_eV": 0.76, "magnetic_order": "none"}, "structure": {"cell": {"a": 8.395, "c": 6.776}, "sites": [["Tl", "4a", 0, 0, 0.25], ["Ga", "4b", 0, 0.5, 0.25], ["Te", "8h", 0.1696, 0.6696, 0]], "relaxed_in": "HSEsol", "starting_structure": "a measured one from the Crystallography Open Database", "before_relaxation": {"space_group": "I4/mcm", "cell": {"a": 8.429, "c": 6.865}, "sites": [["Tl", "4a", 0, 0, 0.25], ["Ga", "4b", 0, 0.5, 0.25], ["Te", "8h", 0.17, 0.67, 0]]}}, "measured": ["Measured at an unlisted temperature: a = 8.429 Å and c = 6.865 Å (Müller et al., Zeitschrift für anorganische und allgemeine Chemie 398, 207, 1973; COD 1527851). The relaxed volume is 2.1% smaller. In the measured cell, the relaxed fractional coordinates put every atom within 0.01 Å of its measured place."], "notes_on_the_results": {"notes": ["Relaxed TlGaTe₂: space group I4/mcm, 8 atoms in the primitive cell, 29.85 Å³ per atom, 7.36 g/cm³", "Neighbours: Tl has 2 Tl at 3.39 Å and 8 Te at 3.55 Å. Ga has 4 Te at 2.63 Å [GaTe₄ tetrahedron, angles 100 to 114°]. Te has 2 Ga at 2.63 Å (80° apart) and 4 Tl at 3.55 Å. The shortest Ga–Ga distance is 3.39 Å.", "Formation energy: −0.431 eV per atom, from hcp Tl (space group P6_3/mmc), α-Ga (space group Cmce) and trigonal Te (space group P3_121).", "Magnetism: no moments.", "r²SCAN had relaxed the crystal to 31.76 Å³ per atom.", "Band gap (HSEsol): 0.76 eV, direct, at the zone-boundary point k = (1, 0, 0). Spin–orbit coupling, which is left out, may narrow or close this gap. In our tests on 202 insulators with thallium, pooled over methods from PBE and r²SCAN to hybrids and G₀W₀, it took 0.15 eV off the gap in the median, and up to 1.0. On this structure r²SCAN's gap is 0.65 eV, from the zone-boundary point k = (1, 0, 0) to a point near k = (0.5, 0.5, 0.25), and its least direct gap is 0.71 eV. Here k is in the reciprocal axes of the conventional cell."]}, "run_times": {"this_calculation": ["r²SCAN single point, 3 runs (8 atoms): from 4 s (45 k-points) to 8 s (32 k-points, spin-polarised) on 4 vCPUs, summing to 18 s.", "r²SCAN relaxation, 2 runs (8 atoms): 14 s (96 k-points, 5 steps) and 43 s (192 k-points, 4 steps) on 4 vCPUs.", "HSEsol relaxation (8 atoms, 45 k-points, 7 steps): 2.6 min on 16 vCPUs (AMD EPYC).", "r²SCAN single point with band energies, 4 runs (8 atoms, 96 k-points): from 6 s (bands at 20 k-points) to 8 s (bands at 59 k-points) on 4 vCPUs (AMD EPYC), summing to 27 s.", "HSEsol single point with band energies (8 atoms, 4×4×4 k-mesh, bands at 6 k-points): 52 s on 16 vCPUs (AMD EPYC).", "Together these used 63 vCPU-minutes."]}}